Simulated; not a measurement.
{"formula": "IrTe8I5", "space_group": "P-1", "property": "effective masses", "method": {"name": "r²SCAN+rVV10 without spin–orbit coupling or phonons, as the bare bands' conductivity masses, averaged over each edge's carriers at 300 K", "program": "The DFT code and BoltzTraP2 26.3.1", "known_error": "In our tests against HSE06 with spin–orbit coupling, r²SCAN's mean masses were 8% off for the electrons of 12 semiconductors and 13% off for the holes of nine, which were mostly too light."}, "notes": ["A carrier's mass is the harmonic mean over directions.", "The distance to the next band is the least at one k-point, among the states within 0.1 eV of the edge.", "Spin–orbit coupling on its heavy atoms can change the masses markedly.", "Coordinates of k are in the reciprocal axes of the conventional cell.", "The remaining notes are on the crystal's structure and ground state.", "With spin–orbit coupling a gap in r²SCAN+rVV10 is usually too narrow, so it needn't be nearer the real one than the gap without."], "caution": "The crystal's structure or ground state is in some doubt; see the notes after the results.", "values": {"electron_mass_mₑ": 0.46, "electron_masses_by_direction_mₑ": {"at 23° from a": 0.19, "at 6° from [1−11]": 1.0, "at 17° from [011]": 3.0}, "electron_density_of_states_mass_mₑ": 0.71, "effective_density_of_conduction_states_at_300_K_per_cm3": 1.5e+19, "conduction_bottom_at": "zone-boundary point k = (0.5, 0, −0.5)", "distance_to_the_next_conduction_band_eV": 0.23, "hole_mass_mₑ": 1.6, "hole_masses_by_direction_mₑ": {"at 22° from a": 0.9, "at 11° from [1−11]": 1.7, "at 16° from [011]": 5.9}, "hole_density_of_states_mass_mₑ": 4.2, "effective_density_of_valence_states_at_300_K_per_cm3": 2.1e+20, "valence_top_at": "near k = (−0.14, 0.17, 0.37)", "distance_to_the_next_valence_band_eV": 0.0}, "structure": {"cell": {"a": 9.714, "b": 10.201, "c": 11.39, "alpha": 102.44, "beta": 113.06, "gamma": 92.18}, "sites": [["Ir", "2i", 0.1955, 0.1294, 0.1093], ["Te", "2i", 0.0494, 0.8532, 0.2745], ["Te", "2i", 0.069, 0.9373, 0.879], ["Te", "2i", 0.0772, 0.3186, 0.9839], ["Te", "2i", 0.2167, 0.7228, 0.007], ["Te", "2i", 0.303, 0.3136, 0.3405], ["Te", "2i", 0.31, 0.9375, 0.2351], ["Te", "2i", 0.3903, 0.0259, 0.8199], ["Te", "2i", 0.454, 0.1813, 0.0807], ["I", "2i", 0.0289, 0.4442, 0.3082], ["I", "2i", 0.2102, 0.1312, 0.4966], ["I", "2i", 0.3091, 0.3687, 0.8653], ["I", "2i", 0.379, 0.7721, 0.5699], ["I", "2i", 0.4231, 0.5285, 0.2655]], "relaxed_in": "r²SCAN+rVV10", "starting_structure": "a calculated one from the Materials Project"}, "ground_state": {"method": "r²SCAN+rVV10", "program": "dft", "energy_above_hull_meV_per_atom": 5, "magnetic_order": "none"}, "notes_on_the_results": {"notes": ["The interpolation failed our checks on a uniform k-mesh of 64 points, so these masses are from one of 150, with any finer points near the band edges.", "The remaining notes are on the crystal's structure and ground state.", "The ground state's band edges weren't searched for again with spin–orbit coupling, so its gap with that may be too wide.", "In our tests on compounds of Rh, Ir, Pd, Pt or Au with oxygen or a halogen, so narrow a gap in r²SCAN+rVV10 was typically 45 to 65% narrower than HSE06's, which may itself be too wide."]}, "run_times": {"this_property": ["r²SCAN+rVV10 single point with band energies, 16 runs (28 atoms, 12 k-points): from 21 s (bands at 1 k-point) to 9.0 min (bands at 560 k-points) on 16 vCPUs, summing to 50 min.", "BoltzTraP2, band interpolation and Boltzmann transport (28 atoms, 9 bands, 798 irreducible k-points): 22 s on 4 vCPUs (AMD EPYC).", "BoltzTraP2, band interpolation and Boltzmann transport (28 atoms, 9 bands, 2,150 irreducible k-points): 90 s on 32 vCPUs (AMD EPYC).", "Together these used 14 vCPU-hours."]}}